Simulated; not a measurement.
{"material": "amorphous Si₇₄Ba₁₅B₁₁ oxide", "nominal_atomic_percent": {"B": 3.94, "Ba": 5.37, "O": 64.22, "Si": 26.48}, "how_its_cells_were_made": "The learned potential PET-MAD-S 1.6 cooled 6 melts of about 100 atoms (starting temperature 4300 to 4500 K) at 120 K/ps, with its pressure corrected to DFT's, to 45% of their starting temperature, and then to 300 K in a few ps. VASP, in r²SCAN+rVV10 without spin, then relaxed each glass's atoms and volume at 0 K. Springs kept the hot anions from pairing. So fast a quench leaves more disorder than a real glass has, and the composition may really crystallise or unmix.", "cell": "Number 5 of 6. One cell's values scatter about the glass's.", "atoms_in_the_cell": {"B": 4, "Ba": 6, "O": 66, "Si": 27}, "structure": {"method": "A learned potential's quench, last relaxed in r²SCAN+rVV10 by our DFT code.", "cubic_cell_side_angstrom": 11.512, "positions_angstrom": {"B": [[7.42, 6.82, 10.17], [6.85, 10.53, 7.15], [4.7, 3.77, 7.37], [4.48, 8.18, 4.37]], "Ba": [[3.84, 0.55, 8.78], [7.18, 1.79, 9.16], [1.29, 10.33, 5.78], [6.06, 2.96, 4.71], [1.05, 10.91, 1.3], [4.26, 8.52, 0.17]], "O": [[4.13, 9.51, 4.43], [9.67, 0.47, 9.02], [0.2, 4.27, 7.7], [6.66, 6.64, 7.23], [0.75, 7.12, 11.32], [8.94, 9.69, 10.08], [3.68, 11.26, 6.35], [8.45, 7.19, 11.04], [5.89, 1.8, 2.2], [1.84, 4.97, 4.95], [2.08, 5.82, 9.47], [0.22, 1.62, 7.9], [9.39, 2.58, 7.58], [2.25, 8.85, 2.01], [3.21, 2.84, 4.21], [11.45, 10.39, 10.32], [1.19, 4.57, 0.04], [10.75, 9.3, 6.9], [5.07, 2.5, 7.43], [8.12, 11.4, 2.14], [8.52, 2.21, 2.96], [6.22, 10.38, 5.92], [10.84, 5.84, 1.56], [1.44, 8.4, 9.19], [3.68, 4.02, 10.8], [5.49, 10.7, 1.89], [9.56, 0.2, 0.13], [11.03, 5.92, 4.2], [8.15, 10.03, 7.18], [6.45, 5.29, 4.92], [6.3, 11.16, 8.2], [8.67, 3.45, 5.28], [7.95, 2.09, 0.53], [9.27, 9.71, 4.72], [11.09, 6.49, 8.97], [2.52, 10.28, 10.7], [0.66, 0.52, 3.77], [7.26, 9.11, 3.11], [3.96, 7.38, 3.38], [5.08, 0.4, 4.18], [7.88, 7.53, 5.14], [1.89, 3.14, 9.27], [7.17, 9.44, 0.52], [4.03, 4.31, 6.26], [1.32, 2.6, 2.3], [10.86, 2.98, 3.98], [5.59, 1.43, 11.07], [1.86, 6.23, 2.09], [7.21, 5.62, 9.61], [9.94, 0.23, 6.37], [1.56, 7.57, 4.33], [3.42, 1.07, 2.22], [4.49, 6.13, 0.64], [1.64, 10.86, 8.26], [5.98, 3.87, 0.59], [10.58, 1.42, 1.87], [3.71, 3.76, 1.85], [9.03, 4.82, 3.08], [9.6, 5.33, 7.01], [5.08, 4.73, 8.31], [6.69, 8.01, 9.9], [2.0, 2.78, 6.55], [9.38, 7.57, 3.0], [7.41, 4.09, 7.52], [5.28, 7.69, 5.34], [0.46, 6.58, 6.51]], "Si": [[6.55, 5.35, 8.15], [7.08, 10.21, 1.95], [0.09, 1.83, 3.1], [6.32, 2.29, 0.68], [0.79, 5.91, 0.91], [4.94, 0.55, 2.59], [9.93, 10.96, 10.29], [11.07, 5.74, 7.55], [2.22, 4.4, 10.28], [1.08, 2.97, 7.87], [0.95, 6.99, 9.72], [10.22, 1.16, 7.65], [7.9, 8.74, 10.8], [6.55, 6.71, 5.58], [2.41, 7.55, 2.89], [4.76, 10.75, 5.34], [8.85, 3.91, 6.81], [2.74, 3.74, 5.48], [2.9, 2.61, 2.6], [10.03, 6.08, 2.94], [1.4, 10.01, 9.56], [4.49, 4.56, 0.62], [9.3, 3.36, 3.75], [8.96, 1.19, 1.52], [8.47, 8.49, 4.02], [0.87, 6.26, 4.98], [9.52, 10.08, 6.34]]}}, "density": {"method": "The volume that VASP's r²SCAN+rVV10 gave after the learned potential's quench.", "known_error": "It was 4% from the measured density (root mean square) in 45 oxide glasses and dense films.", "g_per_cm3": 2.92}, "thermal_conductivity": {"method": "Calculated by the harmonic theory of Allen and Feldman, in r²SCAN+rVV10 without spin, by our plane-wave PAW DFT code. That relaxed the cell's atoms again at its volume, to 0.003 eV/Å, and found its force constants by perturbation theory, at 500 eV and Γ. They were interpolated to 4×4×4 wavevectors, with the long-ranged forces of the Born charges. A mode's diffusivity sums its couplings to the others by the heat flux, and we gave that sum's delta function a Gaussian's standard deviation of 1.4 meV, which is four spacings of the lower half of the modes. The modes have Bose–Einstein statistics, and the structure is frozen at every temperature. Anharmonicity, the long free paths of sound waves, any electrons' heat and a film's interfaces are left out.", "known_error": "It usually reads low, and it failed its check on films. For about 55 bulk oxide glasses at room temperature, it gave a median 0.8 of the measured value, and 0.65 to 1.1 for eight in ten. About a quarter of those were measured as diffusivities, which we multiplied by our own heat capacities. For 19 oxide and nitride films the median was 0.8 too, but that range was 0.5 to 1.6, and it predicted the changes between one laboratory's films no better than assuming none. In–Zn and In–Ga–Zn oxides read 0.45 to 0.75, and no oxide of Hf or Zr could be checked. Other temperatures are nearly unchecked, and the cold values can be much lower still, as Si₃N₄'s was at 100 K.", "at_300_k_w_per_m_k": 0.723, "along_x_y_and_z_at_300_k_w_per_m_k": [0.678, 0.733, 0.759], "by_temperature_w_per_m_k": {"100 K": 0.376, "150 K": 0.509, "200 K": 0.603, "250 K": 0.671, "300 K": 0.723, "400 K": 0.795, "500 K": 0.841, "600 K": 0.872}}, "dielectric_response": {"method": "Perturbation theory in r²SCAN+rVV10 by our DFT code, on a shifted 2×2×2 mesh, with the ions' part from the harmonic modes at Γ. One soft mode can dominate that part in a cell.", "known_error": "These weren't themselves checked against measurements. In 356 oxide cells both constants were a median 2% above those of a method in VASP, whose static constant erred by about 25% against measured oxides. That one was 1.6 to 1.8 times too high for five of nine films with much La or Zr, and only 0.4 to 0.6 of the four highest measured constants, those of Nb₂O₅, SrTa₂O₆, LaLuO₃ and a bismuth borate.", "electronic_dielectric_constant": 2.39, "static_dielectric_constant": 6.1, "mean_born_charges_e": {"B": 2.09, "Ba": 2.58, "O": -1.68, "Si": 3.22}}, "run_times": ["r²SCAN+rVV10 relaxation, perturbation theory with a field and Allen–Feldman sums in our DFT code (103 atoms): 482 s on 16 vCPUs (AMD EPYC)."]}